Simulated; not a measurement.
{"title": "XeF₂ breaking its Xe–F bond, on bare GaP(110)", "sort": "an etchant's dissociation", "process": "chemical etching, by neutral molecules or atoms in a vacuum, with no ions, light or solvent", "equation": "the surface + XeF₂(g) → F (on 1 Ga) + XeF (near the surface, with no covalent bond to it)", "notation": "A star marks an atom that is bound to the rest of the solid, a dot a dangling bond, and (g) one molecule or atom in the gas.", "surface": "bare GaP(110).", "molecules": ["XeF₂, xenon difluoride"], "series": [{"series": "A molecule breaks one of its bonds on a bare surface (the surface: bare GaP(110))", "what_changes": "the etchant", "here": "XeF₂"}, {"series": "A molecule breaks one of its bonds on a bare surface (the etchant: XeF₂)", "what_changes": "the surface and its site", "here": "bare GaP(110)"}], "method": {"slab": "The slab was cut from the bulk crystal, with 5 atomic layers and a bare, relaxed back. The lowest 2 are held. For this record DFT relaxed all but the 24 held atoms of the slab's 60 (Ga₃₀P₃₀), in a periodic cell of 11.53 by 10.87 Å at 90° (1.25 nm²) that is 25 Å high.", "dft": "Plane-wave PAW DFT, with a cutoff of 570 eV (around which the plane waves fade out), a 2×2 mesh of k-points shifted from Γ by 0.5 and 0.5 of a step, Gaussian smearing of 0.01 eV and a dipole correction. Each gas is one molecule in a box, at the same cutoff. Structures were converged on r²SCAN+rVV10's own forces, to 0.03 eV/Å unless a doubt says otherwise, by our optimiser, in which a learned potential only chooses the next point. Each energy is then a single point with a search for lower electronic states, magnetic ones included. The values in HSE06-D3(BJ), rev-vdW-DF2 and RPBE are such single points on r²SCAN+rVV10's structures, and not those methods' own minima or saddles. RPBE has no dispersion term, so can put a state that dispersion binds, as it does a large adsorbed molecule, far too high.", "search": "Paths were searched with the potential PET-MAD (PET-MAD-S 1.6, learned from r²SCAN without spin), with D3(BJ) added. From 1 choice of reacting atoms it relaxed 80 poses with the bonds half made, tried to climb from 16 of them to saddles, and drove the bonds from 10 other starts, and found 10 paths, repeats included. 3 of the lowest paths were then tried in DFT. The record gives one that runs downhill from the gas if there is one, and otherwise the lowest, preferring those without side reactions. A lower path, or another reaction altogether, may exist. Any barrier between the gas and the path's start wasn't searched for in DFT. Beside those counts, a second search from 33 new starts, with another learned potential, offered DFT two further paths. The lowest product was sought from poses of the whole gas, and then by 420 relaxations in another learned potential, with the fragments set down at random sites or as in like cases' products. DFT relaxed 3 of the forms that those searches gave. The times that are listed leave out those searches' runs on the potentials.", "zero_point_terms": "They are harmonic, from the vibrations of 7 atoms at and around the reacting bonds, with all the others held.", "warnings": "The optimiser's points go through the program's interface for dynamics, which can warn of a trajectory's energy whenever the search jumps to an unrelated structure. A real change of electronic state at a given structure shows against its single point, and is then listed as a doubt."}, "known_errors": ["This sort of step hasn't been checked against measurements. Where 17 saddles from the same search were set against experiments, mostly for small molecules on silicon and metals, r²SCAN+rVV10's energy from the gas was off by 0.38 eV on average (70% of their mean size), and too low in 16.", "In a random 44 steps with a whole barrier, a harder search from another seed moved that by a mean 0.04 eV (3%), and lowered no highest saddle by over 0.05 eV, but in two it found only a barrier 0.3 or 0.5 eV (5 or 48%) higher. Of eight with a partial or stray path, it lowered one by 1.05 eV (75% of those barriers' mean). Of 11 with no barrier, it gave a saddle in one. ", "Energies are electronic ones, extrapolated to no smearing, with no zero-point, thermal or entropy terms and no spin–orbit coupling. They hold for this slab and coverage, and the slab's size wasn't varied for this case."], "reacting_bonds": {"mechanism_searched": "One Xe–F bond parts. The halves were drawn towards open atoms of the surface, but are free to end anywhere, or to part further.", "site_and_mechanism": "with only F drawn to Ga", "bonds_to_break": ["F62–Xe61"], "pairs_that_the_search_drew_together": ["Ga49–F62"]}, "outcome": "No barrier was found along this path. DFT followed it downhill to the reacted state. It starts 0.73 eV below the reactants apart, with the gas's nearest atom 2.0 Å from one of the surface's. That took a rough scan of the bonds' lengths out of a shallow minimum, which rose by no more than 0.02 eV. The lowest product found with no other bond of the gas parted is F (on 1 Ga) + XeF (on 1 P). At another site the product's fragments didn't hold, but parted further as DFT relaxed them, for a reaction energy of -4.51 eV in r²SCAN+rVV10.", "values": [{"quantity": "barrier from the path's start to its end", "definition": "No saddle was found, in r²SCAN+rVV10. The other methods didn't test that.", "eV": {"r²SCAN+rVV10": 0.0}}, {"quantity": "adsorption energy", "definition": "The energy of the path's start less that of the reactants apart. It's negative where the gas binds, before it reacts. Only places near the reacting sites were searched.", "eV": {"r²SCAN+rVV10": -0.73, "HSE06-D3(BJ)": -0.6, "rev-vdW-DF2": -0.62, "RPBE": -0.15}, "agreement": "The slab's 3 methods with dispersion agree on the sign, and span 0.13 eV, or 18% of r²SCAN+rVV10's value. RPBE, without dispersion, has the same sign as r²SCAN+rVV10.", "zero_point_term_to_add_eV": {"r²SCAN+rVV10": 0.0}}, {"quantity": "reaction energy", "definition": "The energy of the path's end less that of the reactants apart. It's negative where the step releases energy. The product is the minimum in which this path ends, and may not be the lowest.", "eV": {"r²SCAN+rVV10": -1.28, "HSE06-D3(BJ)": -1.24, "rev-vdW-DF2": -0.97, "RPBE": -0.72}, "agreement": "The slab's 3 methods with dispersion agree on the sign, and span 0.31 eV, or 24% of r²SCAN+rVV10's value. RPBE, without dispersion, has the same sign as r²SCAN+rVV10.", "zero_point_term_to_add_eV": {"r²SCAN+rVV10": -0.02}}, {"quantity": "reaction energy to the lowest product found"}], "states": {"about": "All of these are r²SCAN+rVV10's, unless a key names another method. An atom's number is its place in the cell, and a bonded neighbour is any atom within about 1.3 times the sum of the covalent radii, which at a saddle can be a mere contact. Energies count from the surface before the step, with any arriving gas far away. Atoms' moments are Hirshfeld's. A slab's gap and edges are those of the whole thin slab at its k-points, surface states and underside included, so they aren't the material's own. Those points omit Γ, so they can overstate even the slab's gap, and serve only to compare states. Where a molecule has no bound empty level, its LUMO is a state of its box. The dipole is the whole cell's, and is positive where its positive end is on top.", "in_order": [{"state": "the surface before the step", "is": "a minimum", "bonded_neighbours_Å": {"Ga49": "P59 2.31, P55 2.31, P43 2.32"}, "bader_charges_e": {"Ga49": 0.84}, "gap_eV": {"r²SCAN+rVV10": 1.84, "HSE06-D3(BJ)": 2.26}, "band_edges_from_the_vacuum_eV": {"r²SCAN+rVV10": {"highest_filled": -5.87, "lowest_empty": -4.03}, "HSE06-D3(BJ)": {"highest_filled": -6.09, "lowest_empty": -3.83}}, "dipole_e_Å": 0.0}, {"state": "the arriving gas", "is": "a molecule of XeF₂", "lengths_Å": {"F62–Xe61": 1.99}, "bonded_neighbours_Å": {"Xe61": "F62 1.99, F63 1.99", "F62": "Xe61 1.99"}, "bader_charges_e": {"Xe61": 1.21, "F62": -0.6}, "homo_lumo_gap_eV": {"r²SCAN+rVV10": 4.71, "HSE06-D3(BJ)": 6.02}}, {"state": "the path's start", "is": "a minimum", "energy_eV": -0.73, "lengths_Å": {"F62–Xe61": 2.15, "Ga49–F62": 2.02}, "bonded_neighbours_Å": {"Ga49": "F62 2.02, P59 2.33, P55 2.33, P43 2.33", "Xe61": "F63 2.00, F62 2.15", "F62": "Ga49 2.02, Xe61 2.15"}, "bader_charges_e": {"Ga49": 1.03, "Xe61": 1.11, "F62": -0.68, "sum over the atoms from the gas": -0.13}, "gap_eV": {"r²SCAN+rVV10": 0.4, "HSE06-D3(BJ)": 0.69}, "dipole_e_Å": 0.14}, {"state": "the path's end", "is": "a minimum", "energy_eV": -1.28, "lengths_Å": {"F62–Xe61": 3.25, "Ga49–F62": 1.78}, "bonded_neighbours_Å": {"Ga49": "F62 1.78, P59 2.32, P43 2.37, P55 2.42", "Xe61": "F63 2.33", "F62": "Ga49 1.78"}, "bader_charges_e": {"Ga49": 1.23, "Xe61": 0.38, "F62": -0.76, "sum over the atoms from the gas": -0.78}, "moments_muB": {"cell": 0.0, "P55": 0.65, "F63": -0.58, "Xe61": -0.39}, "gap_eV": {"r²SCAN+rVV10": 0.7, "HSE06-D3(BJ)": 1.14}, "dipole_e_Å": -0.62}]}, "structures": {"about": "Positions in Å of the reacting groups and the atoms that hold them, with the vacuum along +z. The minima and saddles are r²SCAN+rVV10's. The slab is periodic in its plane, so two bonded atoms may be printed a cell apart.", "the path's start": "P43 3.84 -1.37 11.93; Ga49 3.84 0.25 13.61; P55 5.76 1.50 14.09; P59 1.93 1.50 14.09; Xe61 3.87 -1.25 17.15; F62 3.85 -1.21 15.00; F63 3.89 -1.27 19.14", "the path's end": "P43 3.84 -1.35 11.97; Ga49 3.62 0.04 13.88; P55 5.72 1.23 13.77; P59 1.89 1.55 14.13; Xe61 3.76 -3.38 17.55; F62 3.74 -1.07 15.27; F63 5.24 -4.70 18.78"}, "run_times": ["search for the step's paths with the learned potential PET-MAD and D3(BJ) (63 atoms): 756 s on 16 vCPUs (AMD EPYC).", "starts for a second search with the learned potential PET-MAD and D3(BJ) (63 atoms): 179 s on 8 vCPUs (AMD EPYC).", "searches for saddles and their ends with a learned potential, and not DFT (63 atoms): 60 s on one shared H100.", "single points on a second search's paths with the learned potential PET-MAD and D3(BJ) (63 atoms): 32 s on 4 vCPUs (AMD EPYC).", "r²SCAN+rVV10 relaxation, with the learned potential PET-MAD choosing the steps, 8 runs (60 to 63 atoms): 58 to 887 s each on 16 vCPUs (AMD EPYC, AMD EPYC 9755, Intel Xeon, Intel Xeon 6975P-C).", "r²SCAN+rVV10 single point, with a search for lower electronic states, 14 runs (60 to 63 atoms): 89 to 727 s each on 16 vCPUs (AMD EPYC, AMD EPYC 9755, Intel Xeon).", "r²SCAN+rVV10 relaxation of a molecule in the DFT code, with the learned potential PET-MAD choosing the steps (3 atoms): 23 s on 8 vCPUs (AMD EPYC).", "r²SCAN+rVV10 single point of a molecule in the DFT code, with a search for lower electronic states (3 atoms): 21 s on 8 vCPUs (AMD EPYC).", "r²SCAN+rVV10 search for saddles and their ends in the DFT code, with the learned potential PET-MAD choosing the steps, 2 runs (63 atoms): 2,648 to 4,256 s each on 16 vCPUs (AMD EPYC).", "rev-vdW-DF2 single point, with a search for lower electronic states, 2 runs (60 to 63 atoms): 96 to 171 s each on 16 vCPUs (Intel Xeon, Intel Xeon 6975P-C).", "RPBE single point, with a search for lower electronic states, 2 runs (60 to 63 atoms): 47 to 78 s each on 16 vCPUs (AMD EPYC, Intel Xeon 6975P-C).", "HSE06-D3(BJ) single point, with a search for lower electronic states, 2 runs (60 to 63 atoms): 18 to 23 s each on one H100.", "ωB97M-V single point, with a search for lower electronic states (63 atoms): 52 s on one H100.", "rev-vdW-DF2 single point of a molecule in the DFT code, with a search for lower electronic states (3 atoms): 26 s on 8 vCPUs (Intel Xeon).", "RPBE single point of a molecule in the DFT code, with a search for lower electronic states (3 atoms): 15 s on 8 vCPUs (Intel Xeon).", "HSE06-D3(BJ) single point of a molecule in the DFT code, with a search for lower electronic states (3 atoms): 72 s on 8 vCPUs (Intel Xeon).", "rev-vdW-DF2 single points on 2 structures in the DFT code, with a search for lower electronic states (63 atoms): 363 s on 16 vCPUs (Intel Xeon).", "RPBE single points on 2 structures in the DFT code, with a search for lower electronic states (63 atoms): 745 s on 16 vCPUs (Intel Xeon).", "HSE06-D3(BJ) single points on 2 structures in the DFT code, with a search for lower electronic states (63 atoms): 48 s on one H100.", "r²SCAN+rVV10 force constants by finite differences in the DFT code, 3 runs (60 to 63 atoms): 327 to 5,598 s each on 16 vCPUs (Intel Xeon).", "r²SCAN+rVV10 force constants by finite differences in the DFT code (3 atoms): 111 s on 8 vCPUs (Intel Xeon)."]}